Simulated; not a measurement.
{"formula": "Cs6ZnFeO5", "space_group": "Cm", "property": "magnetic ground state among collinear orders", "method": {"name": "r²SCAN+U+rVV10 (U = 2.5 eV on Fe)", "program": "dft", "known_error": "On oxides and halides with a U in our tests, it told rightly whether a magnet has a net moment or is an antiferromagnet in 158 of 184, missed measured ordered moments by 0.3 μB on average, and gave an order to 10 of 11 that really have none. Its competing phases and elements may have used any of our builds. Put on one zero, their energies agreed within 0.13 meV per atom in nine of ten, but about one magnetic run in fifty ended in another state."}, "notes": ["The moments are spins alone, and a site's is that within a sphere whose radius is about 0.4 of its atom's shortest bond.", "A label such as O1 counts that element's sites, in the structure's order.", "In our tests on oxides, the gap in r²SCAN with a U missed measured ones by 0.5 eV on average, and was about as often too wide as too narrow."], "caution": "Some of these results are doubtful; see the notes after them.", "values": {"magnetic_order": "antiferromagnetic", "kind_of_order_is_decided_in_this_method": false, "net_moment_μB_per_formula_unit": 0.0, "site_moments_μB": {"Fe": [3.23, -3.23], "O1": [0.09, -0.09], "O3": [0.12, -0.12]}, "list_of_orders": [{"order": "the ground state's order (spins opposed in half of the Fe–Fe pairs at 7.15 Å and all at 7.23 Å)", "energy_meV_per_magnetic_atom": -0.5}, {"order": "spins opposed in all of the Fe–Fe pairs at 7.15 Å and all at 7.23 Å", "energy_meV_per_magnetic_atom": -0.3}, {"order": "spins opposed in none of the Fe–Fe pairs at 7.15 Å and all at 7.23 Å", "energy_meV_per_magnetic_atom": -0.3}, {"order": "spins opposed in half of the Fe–Fe pairs at 7.15 Å and none at 7.23 Å", "energy_meV_per_magnetic_atom": -0.2}, {"order": "parallel spins", "energy_meV_per_magnetic_atom": 0}]}, "structure": {"cell": {"a": 7.392, "b": 12.234, "c": 7.233, "beta": 95.4}, "sites": [["Cs", "2a", 0, 0, 0], ["Cs", "2a", 0.294, 0, 0.628], ["Cs", "4b", 0.1308, 0.2584, 0.3187], ["Cs", "4b", 0.1409, 0.2883, 0.8185], ["Zn", "2a", 0.436, 0, 0.1439], ["Fe", "2a", 0.8298, 0, 0.5105], ["O", "2a", 0.6008, 0, 0.3657], ["O", "4b", 0.3429, 0.1322, 0.0439], ["O", "4b", 0.4401, 0.3694, 0.5929]], "relaxed_in": "r²SCAN+U+rVV10 (U = 2.5 eV on Fe)", "starting_structure": "a calculated one from the Open Quantum Materials Database"}, "ground_state": {"method": "r²SCAN+U+rVV10", "program": "dft", "energy_above_hull_meV_per_atom": 8}, "notes_on_the_results": {"notes": ["By their coarse meshes of k-points, the list's energies can be several meV off.", "The magnetic order is undecided, since the lowest states are too close to rank with confidence. One of them has a net moment of 4.0 μB per formula unit, and the values are for another. Spins are opposed in half of the Fe–Fe pairs at 7.15 Å and in all at 7.23 Å. The spins form alternating (1 1 −1) layers, 4.9 Å apart. With its spins parallel, the net moment is 4.00 μB per formula unit, which counts the spin outside the spheres too. The spins lie 7.1 Å or more apart and hardly couple, so they would be paramagnetic at all but the lowest temperatures.", "This is the lowest state found from seven collinear starts. The list's distances and energies, per Fe, are from rougher runs with fewer k-points, on the structure relaxed from parallel spins. With the full k-points, and relaxed only where that promised a gain, this state lies 0.5 meV per Fe below parallel spins. Relaxing this order promised next to no gain, so its structure is the one to which the parallel start relaxed. The gap depends on the order: in r²SCAN+U+rVV10 and on the same k-points, another state, with a net moment of 4.0 μB per formula unit, has a gap that is 0.14 eV narrower. The list leaves out further states, from 0.0 up.", "The electrons with a U may settle in several states, and this is the lowest that a search found in this cell."]}}